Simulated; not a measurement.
{"material": "monolayer α-In₂Se₃ (octahedral In down) on Ru(10-11)", "family": "contacts to monolayer semiconductors", "design": {"channel": "octa-down-In2Se3", "contact": "Ru", "face": "(10-11)"}, "system": "monolayer α-In₂Se₃ (octahedral In down) on Ru(10-11)", "channel": "α-In₂Se₃ (octahedral In down)", "contact": "Ru", "contact_structure": "hcp", "contact_face": "(10-11)", "method": "One unstrained sheet on a slab of the contact, relaxed in r²SCAN+rVV10 by our DFT code, with 0.1 eV of Gaussian smearing, from a structure that the learned potential PET-MAD had chosen and relaxed. The free sheet's HSE06 band edges, with spin–orbit shifts from r²SCAN in VASP, are placed by the electrostatic potential at the sheet's innermost atoms. The values are the cells' weighted mean.", "check_against_measurements": {"summary": "Against published spectra of 18 monolayers on clean conductors (such as those of Bruix et al.), hole barriers were 0.20 eV off (root mean square, and 0.64 at worst), and the change from one channel to another 0.13 eV off, while three monolayer transistors' electron barriers (Xing et al. and Liu et al.) were 0.16 to 0.63 eV under the calculated ones. The change from one contact to another is much less sure: in those spectra it was 0.23 eV off, no better than predicting no change (0.20), and in devices, mostly of thicker flakes that were calculated as one sheet, it was 0.34 eV off against 0.42, a gain that rests on one laboratory's series, with only 5 of 14 large calculated changes measured at half their size or more. One more measured contact gave no result, as its relaxation didn't settle. A later comparison, with one spectrum each of MoSSe, WSSe, PtTe₂, phosphorene, arsenene and PbI₂ (such as that of Sakano et al.), was worse: their hole barriers were 0.38 eV off (0.73 for phosphorene), and a change of channel 0.41 eV, against 0.73 for predicting none. Beyond those, only the dichalcogenides of Mo and W, PtSe₂, InSe and GaSe were compared. The other properties, the metallic compounds and most of the other contacts weren't.", "properties": {"electron barrier": {"bar": "missed, with an error of 0.23 eV in a change of contact in spectra, against 0.20 for predicting no change, though it met the bar in devices and, over all the spectra, for a change of channel", "least_change_taken_as_resolved": "0.45 eV"}, "hole barrier": {"bar": "missed, with an error of 0.23 eV in a change of contact in spectra, against 0.20 for predicting no change, though it met the bar in devices and, over all the spectra, for a change of channel", "least_change_taken_as_resolved": "0.45 eV"}}, "failed": {"a barrier's change between two contacts, against spectra": "an error in a change of 0.23 eV, against a bar of 0.40 and 0.20 for predicting no change, though it beat that against devices"}}, "limits": "This is an ideal, clean and static contact to an undoped sheet, unlike a metal that is evaporated straight onto one. The free sheet's edges are moved rigidly, which leaves out the contact's screening of the gap and the mixing of their states. Barriers read from transistors can be far lower. Only pure Fe, Co and Ni have spin, and no charge density wave is looked for, though a contact's free top layer can relax into one. The sheet can shift one thin slab's work function by up to about 0.3 eV.", "notes": ["its edges are moved with the potential at its middle, so once carriers enter a band that lies on one side, the barriers can be off by about 0.3 eV"], "caution": "Some of these results are doubtful; see the notes after them.", "definitions": "The electron barrier is the sheet's conduction edge less the Fermi level, and the hole barrier the Fermi level less its valence edge. The spacing is between the two facing planes of atoms. The work of separation parts the two without letting either relax.", "free_sheet": {"structure": "α", "lattice_A": [4.028, 4.028], "ionisation_energy_eV": 6.893, "electron_affinity_eV": 5.355}, "values": {"electron_barrier_eV": -0.228, "hole_barrier_eV": 1.766, "work_function_of_slab_underside_eV": 5.115, "vacuum_level_change_on_adding_sheet_eV": -0.914, "rigid_work_of_separation_J_per_m2": 3.282, "spacing_between_outer_planes_A": 1.775}, "cells": [{"contact_thickness": "10 planes", "contact_strains": [-0.0041, -0.0413], "area_A2": 112.4, "weight": 0.5, "values": {"electron_barrier_eV": -0.199, "hole_barrier_eV": 1.737, "work_function_of_slab_underside_eV": 5.12, "vacuum_level_change_on_adding_sheet_eV": -0.93, "rigid_work_of_separation_J_per_m2": 3.347, "spacing_between_outer_planes_A": 1.77}, "largest_force_eV_per_A": 0.027, "structure_from_learned_potential": {"cell_A": [[-8.056, 0.0, 0.0], [4.028, -13.953, 0.0], [0.0, 0.0, 31.776]], "symbols": ["Se", "In", "Se", "In", "Se", "Se", "In", "Se", "In", "Se", "Se", "In", "Se", "In", "Se", "Se", "In", "Se", "In", "Se", "Se", "In", "Se", "In", "Se", "Se", "In", "Se", "In", "Se", "Se", "In", "Se", "In", "Se", "Se", "In", "Se", "In", "Se", "Ru", "Ru", "Ru", "Ru", "Ru", "Ru", "Ru", "Ru", "Ru", "Ru", "Ru", "Ru", "Ru", "Ru", "Ru", "Ru", "Ru", "Ru", "Ru", "Ru", "Ru", "Ru", "Ru", "Ru", "Ru", "Ru", "Ru", "Ru", "Ru", "Ru", "Ru", "Ru", "Ru", "Ru", "Ru", "Ru", "Ru", "Ru", "Ru", "Ru", "Ru", "Ru", "Ru", "Ru", "Ru", "Ru", "Ru", "Ru", "Ru", "Ru", "Ru", "Ru", "Ru", "Ru", "Ru", "Ru", "Ru", "Ru", "Ru", "Ru", "Ru", "Ru", "Ru", "Ru", "Ru", "Ru", "Ru", "Ru", "Ru", "Ru", "Ru", "Ru", "Ru", "Ru", "Ru", "Ru", "Ru", "Ru", "Ru", "Ru", "Ru", "Ru", "Ru", "Ru", "Ru", "Ru", "Ru", "Ru", "Ru", "Ru"], "positions_A": [[-4.047, -20.759, 24.47], [-4.054, -18.318, 23.5], [-4.014, -18.485, 20.918], [-2.016, -19.649, 19.311], [-4.028, -20.219, 17.1], [-6.08, -17.206, 24.776], [-6.057, -14.905, 23.517], [-6.072, -15.122, 20.96], [-4.012, -16.209, 19.3], [-5.934, -17.181, 17.522], [-8.075, -13.644, 24.615], [-8.072, -11.39, 23.262], [-8.051, -11.377, 20.687], [-6.037, -12.807, 19.512], [-8.05, -14.04, 17.741], [-0.02, -20.793, 24.408], [-0.023, -18.348, 23.491], [0.006, -18.493, 20.917], [2.033, -19.639, 19.325], [0.014, -20.169, 17.507], [-2.02, -17.209, 24.773], [-2.043, -14.905, 23.518], [-1.962, -15.12, 20.962], [0.011, -16.349, 19.178], [-2.099, -17.185, 17.521], [-4.048, -13.656, 24.643], [-4.045, -11.426, 23.23], [-4.022, -11.354, 20.69], [-2.008, -12.808, 19.508], [-4.025, -13.844, 17.981], [-6.049, -10.19, 24.386], [-6.106, -7.863, 23.069], [-5.888, -8.159, 20.522], [-4.028, -9.033, 18.073], [-6.336, -10.994, 17.216], [-2.038, -10.193, 24.389], [-1.994, -7.866, 23.078], [-2.149, -8.152, 20.526], [0.005, -8.846, 18.974], [-1.72, -10.99, 17.217], [-2.667, -9.392, 15.609], [-4.026, -4.736, 15.554], [-5.345, -0.085, 15.566], [0.002, -9.384, 16.316], [-1.352, -4.752, 15.594], [-2.706, -0.086, 15.566], [2.672, -9.394, 15.611], [1.354, -4.754, 15.596], [0.003, -0.12, 15.603], [-2.696, -11.931, 15.182], [-4.025, -7.276, 15.255], [-5.368, -2.568, 15.24], [0.001, -11.789, 15.336], [-1.305, -7.332, 15.229], [-2.684, -2.568, 15.241], [2.7, -11.931, 15.182], [1.311, -7.333, 15.228], [0.002, -2.575, 15.227], [-4.028, -10.379, 13.548], [-5.37, -5.728, 13.548], [-6.713, -1.078, 13.548], [-1.343, -10.379, 13.548], [-2.685, -5.728, 13.548], [-4.028, -1.078, 13.548], [1.343, -10.379, 13.548], [0.0, -5.728, 13.548], [-1.343, -1.078, 13.548], [-4.028, -12.884, 13.195], [-5.37, -8.234, 13.195], [-6.713, -3.582, 13.195], [-1.343, -12.884, 13.195], [-2.685, -8.234, 13.195], [-4.028, -3.582, 13.195], [1.343, -12.884, 13.195], [0.0, -8.234, 13.195], [-1.343, -3.582, 13.195], [2.685, -11.457, 11.44], [1.343, -6.806, 11.44], [0.0, -2.155, 11.44], [-2.685, -11.457, 11.44], [-4.028, -6.806, 11.44], [-5.37, -2.155, 11.44], [0.0, -11.457, 11.44], [-1.343, -6.806, 11.44], [-2.685, -2.155, 11.44], [-1.343, -0.009, 11.094], [1.343, -9.311, 11.094], [0.0, -4.66, 11.094], [-6.713, -0.009, 11.094], [-4.028, -9.311, 11.094], [-5.37, -4.66, 11.094], [-4.028, -0.009, 11.094], [-1.343, -9.311, 11.094], [-2.685, -4.66, 11.094], [1.343, -12.534, 9.327], [0.0, -7.883, 9.327], [-1.343, -3.232, 9.327], [-4.028, -12.534, 9.327], [-5.37, -7.883, 9.327], [-6.713, -3.232, 9.327], [-1.343, -12.534, 9.327], [-2.685, -7.883, 9.327], [-4.028, -3.232, 9.327], [-2.685, -1.086, 9.008], [0.0, -10.388, 9.008], [-1.343, -5.738, 9.008], [0.0, -1.086, 9.008], [2.685, -10.388, 9.008], [1.343, -5.738, 9.008], [-5.37, -1.086, 9.008], [-2.685, -10.388, 9.008], [-4.028, -5.738, 9.008], [0.0, -13.612, 7.277], [-1.343, -8.961, 7.277], [-2.685, -4.31, 7.277], [2.685, -13.612, 7.277], [1.343, -8.961, 7.277], [0.0, -4.31, 7.277], [-2.685, -13.612, 7.277], [-4.028, -8.961, 7.277], [-5.37, -4.31, 7.277], [-4.028, -2.164, 7.0], [-1.343, -11.466, 7.0], [-2.685, -6.815, 7.0], [-1.343, -2.164, 7.0], [1.343, -11.466, 7.0], [0.0, -6.815, 7.0], [-6.713, -2.164, 7.0], [-4.028, -11.466, 7.0], [-5.37, -6.815, 7.0]]}, "structure_after_dft": {"cell_A": [[-8.056, 0.0, 0.0], [4.028, -13.953, 0.0], [0.0, 0.0, 31.776]], "symbols": ["Se", "In", "Se", "In", "Se", "Se", "In", "Se", "In", "Se", "Se", "In", "Se", "In", "Se", "Se", "In", "Se", "In", "Se", "Se", "In", "Se", "In", "Se", "Se", "In", "Se", "In", "Se", "Se", "In", "Se", "In", "Se", "Se", "In", "Se", "In", "Se", "Ru", "Ru", "Ru", "Ru", "Ru", "Ru", "Ru", "Ru", "Ru", "Ru", "Ru", "Ru", "Ru", "Ru", "Ru", "Ru", "Ru", "Ru", "Ru", "Ru", "Ru", "Ru", "Ru", "Ru", "Ru", "Ru", "Ru", "Ru", "Ru", "Ru", "Ru", "Ru", "Ru", "Ru", "Ru", "Ru", "Ru", "Ru", "Ru", "Ru", "Ru", "Ru", "Ru", "Ru", "Ru", "Ru", "Ru", "Ru", "Ru", "Ru", "Ru", "Ru", "Ru", "Ru", "Ru", "Ru", "Ru", "Ru", "Ru", "Ru", "Ru", "Ru", "Ru", "Ru", "Ru", "Ru", "Ru", "Ru", "Ru", "Ru", "Ru", "Ru", "Ru", "Ru", "Ru", "Ru", "Ru", "Ru", "Ru", "Ru", "Ru", "Ru", "Ru", "Ru", "Ru", "Ru", "Ru", "Ru", "Ru", "Ru"], "positions_A": [[-4.026, -20.696, 24.554], [-4.026, -18.42, 23.25], [-4.026, -18.217, 20.721], [-2.019, -19.645, 19.524], [-4.027, -20.217, 17.122], [-5.984, -17.224, 24.573], [-6.055, -14.911, 23.296], [-5.843, -15.028, 20.758], [-4.027, -15.706, 17.891], [-6.382, -17.478, 17.518], [-8.054, -13.745, 24.545], [-8.054, -11.383, 23.383], [-8.054, -11.316, 20.825], [-6.003, -12.613, 19.53], [-8.056, -13.898, 17.636], [0.001, -20.74, 24.664], [0.001, -18.402, 23.503], [0.002, -18.359, 20.938], [2.024, -19.645, 19.523], [0.002, -20.475, 17.663], [-2.068, -17.224, 24.574], [-1.998, -14.911, 23.297], [-2.21, -15.028, 20.759], [0.001, -15.97, 19.472], [-1.673, -17.479, 17.519], [-4.027, -13.771, 24.546], [-4.026, -11.442, 23.34], [-4.026, -11.181, 20.82], [-2.048, -12.613, 19.532], [-4.024, -12.599, 17.44], [-6.027, -10.242, 24.585], [-6.029, -7.907, 23.342], [-5.872, -8.048, 20.827], [-4.029, -9.271, 18.119], [-6.539, -10.655, 17.112], [-2.025, -10.242, 24.586], [-2.023, -7.907, 23.343], [-2.185, -8.047, 20.829], [-0.002, -8.807, 19.239], [-1.516, -10.652, 17.112], [-2.735, -9.301, 15.534], [-4.028, -4.655, 16.021], [-5.366, -0.105, 15.562], [0.0, -9.364, 15.646], [-1.331, -4.692, 15.591], [-2.689, -0.105, 15.562], [2.736, -9.302, 15.534], [1.33, -4.692, 15.59], [0.0, -0.121, 15.542], [-2.691, -11.88, 15.279], [-4.028, -7.135, 15.279], [-5.366, -2.578, 15.217], [0.0, -11.892, 15.261], [-1.329, -7.216, 15.218], [-2.69, -2.578, 15.217], [2.69, -11.88, 15.277], [1.328, -7.216, 15.217], [-0.0, -2.57, 15.175], [-4.028, -10.379, 13.552], [-5.37, -5.728, 13.552], [-6.713, -1.078, 13.552], [-1.343, -10.379, 13.552], [-2.685, -5.728, 13.552], [-4.028, -1.078, 13.552], [1.343, -10.379, 13.552], [0.0, -5.728, 13.552], [-1.343, -1.078, 13.552], [-4.028, -12.884, 13.187], [-5.37, -8.234, 13.187], [-6.713, -3.582, 13.187], [-1.343, -12.884, 13.187], [-2.685, -8.234, 13.187], [-4.028, -3.582, 13.187], [1.343, -12.884, 13.187], [0.0, -8.234, 13.187], [-1.343, -3.582, 13.187], [2.685, -11.457, 11.452], [1.343, -6.806, 11.452], [0.0, -2.155, 11.452], [-2.685, -11.457, 11.452], [-4.028, -6.806, 11.452], [-5.37, -2.155, 11.452], [0.0, -11.457, 11.452], [-1.343, -6.806, 11.452], [-2.685, -2.155, 11.452], [-1.343, -0.009, 11.108], [1.343, -9.311, 11.108], [0.0, -4.66, 11.108], [-6.713, -0.009, 11.108], [-4.028, -9.311, 11.108], [-5.37, -4.66, 11.108], [-4.028, -0.009, 11.108], [-1.343, -9.311, 11.108], [-2.685, -4.66, 11.108], [1.343, -12.534, 9.355], [0.0, -7.883, 9.355], [-1.343, -3.232, 9.355], [-4.028, -12.534, 9.355], [-5.37, -7.883, 9.355], [-6.713, -3.232, 9.355], [-1.343, -12.534, 9.355], [-2.685, -7.883, 9.355], [-4.028, -3.232, 9.355], [-2.685, -1.086, 9.018], [0.0, -10.388, 9.018], [-1.343, -5.738, 9.018], [0.0, -1.086, 9.018], [2.685, -10.388, 9.018], [1.343, -5.738, 9.018], [-5.37, -1.086, 9.018], [-2.685, -10.388, 9.018], [-4.028, -5.738, 9.018], [0.0, -13.612, 7.326], [-1.343, -8.961, 7.326], [-2.685, -4.31, 7.326], [2.685, -13.612, 7.326], [1.343, -8.961, 7.326], [0.0, -4.31, 7.326], [-2.685, -13.612, 7.326], [-4.028, -8.961, 7.326], [-5.37, -4.31, 7.326], [-4.028, -2.164, 7.029], [-1.343, -11.466, 7.029], [-2.685, -6.815, 7.029], [-1.343, -2.164, 7.029], [1.343, -11.466, 7.029], [0.0, -6.815, 7.029], [-6.713, -2.164, 7.029], [-4.028, -11.466, 7.029], [-5.37, -6.815, 7.029]]}}, {"contact_thickness": "12 planes", "contact_strains": [-0.0041, -0.0413], "area_A2": 112.4, "weight": 0.5, "values": {"electron_barrier_eV": -0.256, "hole_barrier_eV": 1.794, "work_function_of_slab_underside_eV": 5.11, "vacuum_level_change_on_adding_sheet_eV": -0.899, "rigid_work_of_separation_J_per_m2": 3.216, "spacing_between_outer_planes_A": 1.779}, "largest_force_eV_per_A": 0.036, "structure_from_learned_potential": {"cell_A": [[-8.056, 0.0, 0.0], [4.028, -13.953, 0.0], [0.0, 0.0, 34.029]], "symbols": ["Se", "In", "Se", "In", "Se", "Se", "In", "Se", "In", "Se", "Se", "In", "Se", "In", "Se", "Se", "In", "Se", "In", "Se", "Se", "In", "Se", "In", "Se", "Se", "In", "Se", "In", "Se", "Se", "In", "Se", "In", "Se", "Se", "In", "Se", "In", "Se", "Ru", "Ru", "Ru", "Ru", "Ru", "Ru", "Ru", "Ru", "Ru", "Ru", "Ru", "Ru", "Ru", "Ru", "Ru", "Ru", "Ru", "Ru", "Ru", "Ru", "Ru", "Ru", "Ru", "Ru", "Ru", "Ru", "Ru", "Ru", "Ru", "Ru", "Ru", "Ru", "Ru", "Ru", "Ru", "Ru", "Ru", "Ru", "Ru", "Ru", "Ru", "Ru", "Ru", "Ru", "Ru", "Ru", "Ru", "Ru", "Ru", "Ru", "Ru", "Ru", "Ru", "Ru", "Ru", "Ru", "Ru", "Ru", "Ru", "Ru", "Ru", "Ru", "Ru", "Ru", "Ru", "Ru", "Ru", "Ru", "Ru", "Ru", "Ru", "Ru", "Ru", "Ru", "Ru", "Ru", "Ru", "Ru", "Ru", "Ru", "Ru", "Ru", "Ru", "Ru", "Ru", "Ru", "Ru", "Ru", "Ru", "Ru", "Ru", "Ru", "Ru", "Ru", "Ru", "Ru", "Ru", "Ru", "Ru", "Ru", "Ru", "Ru", "Ru", "Ru", "Ru", "Ru", "Ru", "Ru"], "positions_A": [[-6.078, -24.285, 26.441], [-5.998, -21.911, 25.179], [-6.324, -22.234, 22.625], [-4.138, -22.741, 21.053], [-5.755, -24.961, 19.309], [-8.068, -20.989, 26.588], [-8.034, -18.506, 25.79], [-8.306, -18.512, 23.25], [-6.4, -19.71, 21.522], [-8.424, -20.265, 19.59], [-10.06, -17.306, 27.002], [-10.084, -15.066, 25.629], [-10.446, -15.16, 23.102], [-8.555, -16.415, 21.397], [-10.648, -16.988, 19.375], [-2.054, -24.284, 26.432], [-2.072, -21.924, 25.18], [-2.004, -22.061, 22.615], [-0.004, -23.022, 20.189], [-2.328, -24.943, 19.315], [-4.025, -20.954, 26.674], [-4.032, -18.48, 25.796], [-4.422, -18.6, 23.277], [-2.332, -19.464, 21.616], [-4.08, -20.21, 19.196], [-6.058, -17.287, 27.029], [-6.058, -15.056, 25.632], [-6.49, -15.106, 23.11], [-4.566, -16.395, 21.478], [-6.547, -17.457, 19.494], [-8.089, -13.76, 26.706], [-8.098, -11.538, 25.302], [-8.195, -11.418, 22.734], [-6.178, -12.863, 21.6], [-8.15, -14.117, 19.839], [-4.053, -13.776, 26.718], [-4.062, -11.555, 25.297], [-4.169, -11.405, 22.762], [-2.159, -12.885, 21.598], [-4.164, -13.922, 20.085], [-2.679, -9.389, 17.706], [-3.992, -4.731, 17.779], [-5.357, -0.088, 17.655], [-0.013, -9.388, 18.407], [-1.342, -4.747, 17.676], [-2.717, -0.085, 17.676], [2.666, -9.398, 17.701], [1.362, -4.792, 17.69], [-0.009, -0.106, 17.71], [-2.703, -11.93, 17.275], [-4.032, -7.267, 17.344], [-5.352, -2.586, 17.311], [-0.006, -11.794, 17.428], [-1.316, -7.326, 17.324], [-2.672, -2.547, 17.294], [2.691, -11.931, 17.275], [1.299, -7.339, 17.323], [0.022, -2.574, 17.33], [-4.028, -10.379, 15.64], [-5.37, -5.728, 15.64], [-6.713, -1.078, 15.64], [-1.343, -10.379, 15.64], [-2.685, -5.728, 15.64], [-4.028, -1.078, 15.64], [1.343, -10.379, 15.64], [0.0, -5.728, 15.64], [-1.343, -1.078, 15.64], [-4.028, -12.884, 15.288], [-5.37, -8.234, 15.288], [-6.713, -3.582, 15.288], [-1.343, -12.884, 15.288], [-2.685, -8.234, 15.288], [-4.028, -3.582, 15.288], [1.343, -12.884, 15.288], [0.0, -8.234, 15.288], [-1.343, -3.582, 15.288], [2.685, -11.457, 13.535], [1.343, -6.806, 13.535], [0.0, -2.155, 13.535], [-2.685, -11.457, 13.535], [-4.028, -6.806, 13.535], [-5.37, -2.155, 13.535], [0.0, -11.457, 13.535], [-1.343, -6.806, 13.535], [-2.685, -2.155, 13.535], [-1.343, -0.009, 13.179], [1.343, -9.311, 13.179], [0.0, -4.66, 13.179], [-6.713, -0.009, 13.179], [-4.028, -9.311, 13.179], [-5.37, -4.66, 13.179], [-4.028, -0.009, 13.179], [-1.343, -9.311, 13.179], [-2.685, -4.66, 13.179], [1.343, -12.534, 11.441], [0.0, -7.883, 11.441], [-1.343, -3.232, 11.441], [-4.028, -12.534, 11.441], [-5.37, -7.883, 11.441], [-6.713, -3.232, 11.441], [-1.343, -12.534, 11.441], [-2.685, -7.883, 11.441], [-4.028, -3.232, 11.441], [-2.685, -1.086, 11.098], [0.0, -10.388, 11.098], [-1.343, -5.738, 11.098], [0.0, -1.086, 11.098], [2.685, -10.388, 11.098], [1.343, -5.738, 11.098], [-5.37, -1.086, 11.098], [-2.685, -10.388, 11.098], [-4.028, -5.738, 11.098], [0.0, -13.612, 9.326], [-1.343, -8.961, 9.326], [-2.685, -4.31, 9.326], [2.685, -13.612, 9.326], [1.343, -8.961, 9.326], [0.0, -4.31, 9.326], [-2.685, -13.612, 9.326], [-4.028, -8.961, 9.326], [-5.37, -4.31, 9.326], [-4.028, -2.164, 9.007], [-1.343, -11.466, 9.007], [-2.685, -6.815, 9.007], [-1.343, -2.164, 9.007], [1.343, -11.466, 9.007], [0.0, -6.815, 9.007], [-6.713, -2.164, 9.007], [-4.028, -11.466, 9.007], [-5.37, -6.815, 9.007], [-5.37, -0.736, 7.277], [-2.685, -10.038, 7.277], [-4.028, -5.387, 7.277], [-2.685, -0.736, 7.277], [0.0, -10.038, 7.277], [-1.343, -5.387, 7.277], [0.0, -0.736, 7.277], [2.685, -10.038, 7.277], [1.343, -5.387, 7.277], [-5.37, -3.242, 7.0], [-2.685, -12.543, 7.0], [-4.028, -7.892, 7.0], [-2.685, -3.242, 7.0], [0.0, -12.543, 7.0], [-1.343, -7.892, 7.0], [0.0, -3.242, 7.0], [2.685, -12.543, 7.0], [1.343, -7.892, 7.0]]}, "structure_after_dft": {"cell_A": [[-8.056, 0.0, 0.0], [4.028, -13.953, 0.0], [0.0, 0.0, 34.029]], "symbols": ["Se", "In", "Se", "In", "Se", "Se", "In", "Se", "In", "Se", "Se", "In", "Se", "In", "Se", "Se", "In", "Se", "In", "Se", "Se", "In", "Se", "In", "Se", "Se", "In", "Se", "In", "Se", "Se", "In", "Se", "In", "Se", "Se", "In", "Se", "In", "Se", "Ru", "Ru", "Ru", "Ru", "Ru", "Ru", "Ru", "Ru", "Ru", "Ru", "Ru", "Ru", "Ru", "Ru", "Ru", "Ru", "Ru", "Ru", "Ru", "Ru", "Ru", "Ru", "Ru", "Ru", "Ru", "Ru", "Ru", "Ru", "Ru", "Ru", "Ru", "Ru", "Ru", "Ru", "Ru", "Ru", "Ru", "Ru", "Ru", "Ru", "Ru", "Ru", "Ru", "Ru", "Ru", "Ru", "Ru", "Ru", "Ru", "Ru", "Ru", "Ru", "Ru", "Ru", "Ru", "Ru", "Ru", "Ru", "Ru", "Ru", "Ru", "Ru", "Ru", "Ru", "Ru", "Ru", "Ru", "Ru", "Ru", "Ru", "Ru", "Ru", "Ru", "Ru", "Ru", "Ru", "Ru", "Ru", "Ru", "Ru", "Ru", "Ru", "Ru", "Ru", "Ru", "Ru", "Ru", "Ru", "Ru", "Ru", "Ru", "Ru", "Ru", "Ru", "Ru", "Ru", "Ru", "Ru", "Ru", "Ru", "Ru", "Ru", "Ru", "Ru", "Ru", "Ru", "Ru", "Ru"], "positions_A": [[-6.098, -24.171, 26.358], [-5.949, -21.796, 25.038], [-6.377, -22.293, 22.511], [-4.157, -22.762, 20.914], [-5.761, -24.895, 19.29], [-8.048, -20.909, 26.449], [-8.028, -18.425, 25.638], [-8.361, -18.466, 23.094], [-6.438, -19.752, 21.431], [-8.527, -20.29, 19.571], [-10.048, -17.249, 26.903], [-10.103, -15.016, 25.531], [-10.48, -15.126, 23.006], [-8.478, -16.258, 21.382], [-10.549, -16.983, 19.443], [-2.06, -24.234, 26.397], [-2.07, -21.884, 25.137], [-2.081, -22.036, 22.581], [-0.003, -22.986, 20.162], [-2.33, -24.868, 19.292], [-4.003, -20.925, 26.662], [-4.025, -18.46, 25.747], [-4.529, -18.608, 23.25], [-2.43, -19.451, 21.609], [-4.102, -20.177, 19.176], [-6.072, -17.234, 26.945], [-6.088, -14.982, 25.596], [-6.451, -15.06, 23.067], [-4.568, -16.389, 21.383], [-6.58, -17.453, 19.517], [-8.139, -13.696, 26.649], [-8.122, -11.458, 25.266], [-8.231, -11.365, 22.702], [-6.205, -12.788, 21.59], [-8.146, -13.981, 19.796], [-4.057, -13.71, 26.635], [-4.065, -11.468, 25.236], [-4.205, -11.334, 22.698], [-2.206, -12.817, 21.549], [-4.216, -13.9, 20.042], [-2.7, -9.348, 17.694], [-3.998, -4.709, 17.764], [-5.376, -0.078, 17.639], [-0.011, -9.436, 18.147], [-1.347, -4.697, 17.668], [-2.71, -0.093, 17.67], [2.698, -9.363, 17.685], [1.366, -4.73, 17.686], [-0.001, -0.075, 17.677], [-2.705, -11.891, 17.29], [-4.03, -7.232, 17.315], [-5.366, -2.571, 17.299], [-0.003, -11.853, 17.361], [-1.328, -7.281, 17.326], [-2.684, -2.553, 17.287], [2.686, -11.896, 17.292], [1.31, -7.285, 17.339], [0.04, -2.551, 17.342], [-4.028, -10.379, 15.647], [-5.37, -5.728, 15.647], [-6.713, -1.078, 15.647], [-1.343, -10.379, 15.647], [-2.685, -5.728, 15.647], [-4.028, -1.078, 15.647], [1.343, -10.379, 15.647], [0.0, -5.728, 15.647], [-1.343, -1.078, 15.647], [-4.028, -12.884, 15.291], [-5.37, -8.234, 15.291], [-6.713, -3.582, 15.291], [-1.343, -12.884, 15.291], [-2.685, -8.234, 15.291], [-4.028, -3.582, 15.291], [1.343, -12.884, 15.291], [0.0, -8.234, 15.291], [-1.343, -3.582, 15.291], [2.685, -11.457, 13.554], [1.343, -6.806, 13.554], [0.0, -2.155, 13.554], [-2.685, -11.457, 13.554], [-4.028, -6.806, 13.554], [-5.37, -2.155, 13.554], [0.0, -11.457, 13.554], [-1.343, -6.806, 13.554], [-2.685, -2.155, 13.554], [-1.343, -0.009, 13.197], [1.343, -9.311, 13.197], [0.0, -4.66, 13.197], [-6.713, -0.009, 13.197], [-4.028, -9.311, 13.197], [-5.37, -4.66, 13.197], [-4.028, -0.009, 13.197], [-1.343, -9.311, 13.197], [-2.685, -4.66, 13.197], [1.343, -12.534, 11.472], [0.0, -7.883, 11.472], [-1.343, -3.232, 11.472], [-4.028, -12.534, 11.472], [-5.37, -7.883, 11.472], [-6.713, -3.232, 11.472], [-1.343, -12.534, 11.472], [-2.685, -7.883, 11.472], [-4.028, -3.232, 11.472], [-2.685, -1.086, 11.127], [0.0, -10.388, 11.127], [-1.343, -5.738, 11.127], [0.0, -1.086, 11.127], [2.685, -10.388, 11.127], [1.343, -5.738, 11.127], [-5.37, -1.086, 11.127], [-2.685, -10.388, 11.127], [-4.028, -5.738, 11.127], [0.0, -13.612, 9.371], [-1.343, -8.961, 9.371], [-2.685, -4.31, 9.371], [2.685, -13.612, 9.371], [1.343, -8.961, 9.371], [0.0, -4.31, 9.371], [-2.685, -13.612, 9.371], [-4.028, -8.961, 9.371], [-5.37, -4.31, 9.371], [-4.028, -2.164, 9.036], [-1.343, -11.466, 9.036], [-2.685, -6.815, 9.036], [-1.343, -2.164, 9.036], [1.343, -11.466, 9.036], [0.0, -6.815, 9.036], [-6.713, -2.164, 9.036], [-4.028, -11.466, 9.036], [-5.37, -6.815, 9.036], [-5.37, -0.736, 7.342], [-2.685, -10.038, 7.342], [-4.028, -5.387, 7.342], [-2.685, -0.736, 7.342], [0.0, -10.038, 7.342], [-1.343, -5.387, 7.342], [0.0, -0.736, 7.342], [2.685, -10.038, 7.342], [1.343, -5.387, 7.342], [-5.37, -3.242, 7.046], [-2.685, -12.543, 7.046], [-4.028, -7.892, 7.046], [-2.685, -3.242, 7.046], [0.0, -12.543, 7.046], [-1.343, -7.892, 7.046], [0.0, -3.242, 7.046], [2.685, -12.543, 7.046], [1.343, -7.892, 7.046]]}}], "notes_on_the_results": {"notes": ["in the first cell, the contact's top atoms have rearranged, by up to 0.40 Å over the learned potential's relaxation and DFT's, while the slab's underside was held flat, so the barriers and the step in the vacuum level include any change that this makes in the contact", "in the first cell, the atoms of the sheet's lowest plane lie from 1.49 to 2.04 Å over the contact's top plane, and the barriers are means over places that differ by up to 0.41 eV", "in the second cell, the contact's top atoms have rearranged, by up to 0.41 Å over the learned potential's relaxation and DFT's, while the slab's underside was held flat, so the barriers and the step in the vacuum level include any change that this makes in the contact", "in the second cell, the atoms of the sheet's lowest plane lie from 1.44 to 2.30 Å over the contact's top plane, and the barriers are means over places that differ by up to 0.39 eV", "the sheet is polar, so its ionisation energy and affinity are those of the side that faces the contact; on the free sheet's far side the vacuum level differs from that side's by −1.36 eV, in r²SCAN", "in the slab's own method the sheet's conduction edge lies at −0.36 eV from the Fermi level, so with 0.1 eV of smearing electrons enter that band and hold the Fermi level there; the electron barrier uses HSE06's edge with its spin–orbit shift, which lies at +0.13 eV from that one", "a bond in the sheet has changed by over 10%, so the barriers only say where the free sheet's edges would lie"]}, "run_times": ["starting structure from the learned potential PET-MAD, 2 runs (130 to 148 atoms): 137 to 151 s each on 16 vCPUs (AMD EPYC).", "r²SCAN+rVV10 relaxation in our DFT code, 3 runs (130 to 148 atoms): 1,323 to 5,533 s each on 60 vCPUs (AMD EPYC).", "r²SCAN+rVV10 single point in our DFT code, 2 runs (130 to 148 atoms): 222 to 341 s each on 60 vCPUs (AMD EPYC).", "r²SCAN+rVV10 single points on the whole and its two parts in our DFT code, 2 runs (130 to 148 atoms): 484 to 636 s each on 60 vCPUs (AMD EPYC)."]}